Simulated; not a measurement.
{"formula": "LiClO2", "space_group": "P4_2/ncm", "property": "band gap under pressure", "method": {"name": "r²SCAN+rVV10, from cells of slightly less and more volume with the shape and atoms relaxed, at 0 K", "program": "dft", "known_error": "In our tests of r²SCAN on nine mostly stiff crystals without moments, the gap's dE/d ln V was on average 1.0 eV from the measured one and its dE/dP 7 meV per GPa, though a soft crystal's error per GPa can be many times that."}, "notes": ["Its molecules, chains or layers are only weakly bound to one another, so the modulus, and any slope per GPa, is rough.", "The remaining notes are on the crystal's structure and ground state.", "The gap in r²SCAN+rVV10 is typically 20 to 30% too narrow, by our tests."], "caution": "Some of these results are doubtful; see the notes after them.", "structure": {"origin_choice": 2, "cell": {"a": 4.737, "c": 9.741}, "sites": [["Li", "4b", 0.75, 0.25, 0.75], ["Cl", "4e", 0.25, 0.25, 0.0624], ["O", "8i", 0.0575, 0.0575, 0.1564]], "relaxed_in": "r²SCAN+rVV10", "starting_structure": "a measured one from the Crystallography Open Database"}, "values": {"gap_slope_with_pressure_meV_per_GPa": -21.6, "gap_slope_with_log_volume_eV": 0.5, "least_direct_gap_slope_with_log_volume_eV": 0.5, "hydrostatic_bulk_modulus_GPa": 23.2}, "ground_state": {"method": "r²SCAN+rVV10", "program": "dft", "energy_above_hull_meV_per_atom": 251, "band_gap_eV": 2.95, "magnetic_order": "none"}, "notes_on_the_results": {"notes": ["With 2% less and more volume (steps of 0.02 in ln V), and the shape and atoms relaxed, the pressure changes by +0.51 and −0.42 GPa, which is a bulk modulus of 23.2 GPa. Each 1% of volume changes a by 0.13% and c by 0.73%.", "The r²SCAN+rVV10 gap changes by −6 meV when squeezed and by +14 meV when stretched, so dE/d ln V is 0.50 eV and dE/dP is −21.6 meV per GPa. The two sides differ, so that slope is rough.", "The gap stays direct, so the least direct gap has nearly the same slope.", "In this method a strain lowers the structure's energy, so it is mechanically unstable, and these results are for it with its symmetry kept.", "A slope of under 1 eV in the volume is within the method's error, so even its sign is unsure."]}, "run_times": {"this_property": ["r²SCAN+rVV10 relaxation in a fixed cell, 7 runs (16 atoms, 192 k-points): from 6 s (1 step) to 12 s (3 steps) on 16 vCPUs (AMD EPYC), summing to 67 s.", "r²SCAN+rVV10 single point with band energies, 3 runs (16 atoms, 75 k-points): from 8 s (bands at 30 k-points) to 8 s (bands at 22 k-points) on 4 vCPUs (AMD EPYC), summing to 24 s.", "Together these used 19 vCPU-minutes."]}}